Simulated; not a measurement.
{"fragment": "NH3", "formula": "H3N", "covered_by": "dmbd*, 2 in the cell, or 1.3 a nm²", "abbreviations": {"dmbd": "2,3-dimethylbutadiene, C6H10"}, "face": "Ru(0001)", "about": "Part of a network of reactions for the thermal atomic layer deposition of Ru on itself. The slab was cut from the crystal at rev-vdW-DF2's lattice (a = 2.711, c = 4.276 Å), and is 6.4 Å thick, with its lowest 50% of atoms held. In rev-vdW-DF2's tests of this slab with Cl, CO and an adatom, a finer k-mesh than the energies' moved an energy of adsorption by up to 0.01 eV (0.5%), a wider cell (where the site was the same) by 0.01 eV (0.6%), and more held layers by 0.07 eV (3.3%), where the percentages are of those energies' mean size.", "method": "Plane-wave PAW DFT in our DFT code. rev-vdW-DF2 made the structures and vibrations, from starts that learned potentials proposed, and r²SCAN+rVV10, optB88-vdW and RPBE are single points on those structures. optB88-vdW is close kin to rev-vdW-DF2, so their agreement shows little. RPBE has no dispersion, so it binds large fragments too weakly, to the slab and to each other. A star marks what is adsorbed. Energies are electronic, with no zero-point energy unless they say so. PET-MAD ran with D3 dispersion. The slab is Ru100, with its lowest 50 atoms held, in a cell of 1.59 nm² by 25 Å, with a dipole correction. Its k-mesh is 2×2 shifted for structures and 3×3 shifted for energies, which are extrapolated from a Gaussian smearing of 0.2 eV. Each energy had a search for lower electronic states. rev-vdW-DF2's also tested for a magnet, and the other methods have spin only where it found one. In a bond or a structure the slab's atoms are marked (s) and the layer's (l), and z is from the slab's highest atom under the layer alone. Atoms count as bonded within 1.22 times the sum of their covalent radii plus 0.1 Å, and hollows of different stacking aren't told apart. Wavenumbers are with the slab held still, so by the reduced mass the stretch of a bond to one of its atoms is too low, by up to about half where that atom is much the lighter. The layer is held still too, so the stretch of a heavy atom's bond to one of its light atoms can be several times too low. The layer's copies are spectators, and whatever the equation names is added to them. Every structure has that same count, which stay whole on the slab but are arranged anew, and its energy is taken against the layer alone, as its own search arranged it, which needn't be the lowest way. What is added can squeeze the spectators into the rest of a small cell, which can cost more than on a wide face at this coverage. Only a metal atom that is added, bare or in a complex, may bond to spectators, and not if one of its ligands is their like. Any other bond to one counts as another species, and so as another step. Whether such a layer would form, or last at a process's temperature, isn't tested here.", "the_layer_alone_in_rev-vdW-DF2": {"copies_by_their_bonds": {"C to 1 Ru (×2); C to 2 Ru; C to 3 Ru; H to 1 Ru (×2)": 1, "C to 1 Ru (×3); C to 3 Ru": 1}}, "known_errors": ["Against 9 binding energies of H, O and small molecules on Ru, Rh and Ir, derived from measurements, the mean absolute error was 0.33 eV (29% of the mean size) in rev-vdW-DF2, 0.49 (43%) in r²SCAN+rVV10, 0.33 (29%) in optB88-vdW and 0.29 (25%) in RPBE. In rev-vdW-DF2, all of them were too strong. RPBE's error is mostly that of NH₃ and two alkanes, which it binds too weakly or not at all. In rev-vdW-DF2, 7 differences between them of over 0.2 eV (0.61 on average) were 25% off, and 100% had the right sign. So rev-vdW-DF2 missed our pass mark (0.2 eV and 25%, with differences under 50% off and 85% right in sign). Trends between faces are barely tested. No measured case had a halogen, a precursor or a large ligand, or was on Mo or a compound.", "That check is of clean faces. Among spectators only two values were checked, water's binding among O on Ru and CO's barrier to burning among O on Rh (with 0.44 of a layer, against the measured 0.5), and the mean absolute error was 0.18 eV (20% of the mean size) in rev-vdW-DF2, 0.33 (37%) in r²SCAN+rVV10, 0.18 (21%) in optB88-vdW and 0.27 (30%) in RPBE. These are too few for a pass.", "A lower arrangement may exist. A fragment that is no step's reactant has seldom had such a start.", "Of 161 random states and tops on covered faces, a search twice as long from another seed found one lower by over 0.1 eV for 29 (18%), by 1.12 eV at most, and only a higher one for 25. It found one for 1 of the 2 that had none.", "In 14 random cases with no spin in the narrower cells, VASP's r²SCAN+rVV10 gave the saddles' heights over their two ends within 0.008 eV of this program's on average (1.0% of their mean size), and 0.04 eV at worst."], "search": "The learned potential PET-MAD relaxed 69 starts, and then 32 changes to the lowest. Another learned potential relaxed the lowest again. DFT relaxed 4 of the proposed structures.", "reaction": "NH3(g) → NH3*", "its_energy_eV": {"covered": {"rev-vdW-DF2": -1.0, "r²SCAN+rVV10": -1.08, "optB88-vdW": -0.91, "RPBE": -0.48, "range": "0.60 eV, 69% of their mean size (0.17 eV without RPBE)", "signs": "agree"}, "clean": {"rev-vdW-DF2": -1.19, "r²SCAN+rVV10": -1.3, "optB88-vdW": -1.17, "RPBE": -0.64}}, "rise_from_the_clean_face_eV": {"rev-vdW-DF2": 0.19, "r²SCAN+rVV10": 0.22, "optB88-vdW": 0.26, "RPBE": 0.16, "range": "0.10 eV, 48% of their mean size (0.07 eV without RPBE)", "signs": "agree"}, "in_rev-vdW-DF2": {"bonded": "N to 1 Ru", "bonded_on_the_clean_face": "N to 1 Ru", "bonds_to_the_slab_Å": {"N1–Ru(s)": [2.2]}, "own_bonds_Å": {"N1–H2": 1.02, "N1–H3": 1.02, "N1–H4": 1.02}, "bader_charge_e": 0.11, "bader_charges_e": {"N1": -1.02, "H2": 0.38, "H3": 0.37, "H4": 0.38}, "work_function_eV": {"the_layer_alone": 4.05, "with_it": 3.74}, "wavenumbers_cm-1": "79 113 115 344 579 580 1116 1568 1569 3294 3422 3425", "to_the_nearest_spectators_Å": ["H3–H(l) 3.95", "H4–H(l) 4.43"], "structure_Å": "N1 0.00 0.00 2.14; H2 0.82 -0.52 2.47; H3 0.04 0.96 2.50; H4 -0.85 -0.45 2.49; Ru(s) -0.04 0.02 -0.06; H(l) -0.33 4.83 1.79; H(l) -4.36 2.17 1.81"}, "notes": ["Some of the clean face's values are from a cell of another width."], "run_times": ["a search for a fragment's layers with the learned potential PET-MAD (212 atoms): 4,407 s on 16 vCPUs (AMD EPYC).", "anneals by molecular dynamics, and relaxations with a learned potential, and not DFT (132 atoms): 113 s on one shared H100.", "relaxations with a learned potential, and not DFT, 2 runs (132 to 136 atoms): 1 s each on one shared H100.", "rev-vdW-DF2 relaxation of a slab in our DFT code, 8 runs (132 to 136 atoms): 158 to 1,977 s each on 16 vCPUs (AMD EPYC, Intel Xeon).", "a run of our DFT code that needed more memory (132 atoms): 815 s on 16 vCPUs (AMD EPYC).", "rev-vdW-DF2 single point on a slab in our DFT code, with a search for lower electronic states (132 atoms): 463 s on 32 vCPUs (AMD EPYC).", "a search for a fragment's poses with the learned potential PET-MAD (104 atoms): 155 s on 16 vCPUs (Intel Xeon).", "a search for a fragment's poses among spectators with the learned potential PET-MAD (136 atoms): 429 s on 16 vCPUs (Intel Xeon).", "r²SCAN+rVV10 single point on a slab in our DFT code, with a search for lower electronic states, 2 runs (132 to 136 atoms): 342 to 349 s each on 16 vCPUs (AMD EPYC).", "optB88-vdW single point on a slab in our DFT code, with a search for lower electronic states, 2 runs (132 to 136 atoms): 102 to 118 s each on 16 vCPUs (AMD EPYC).", "RPBE single point on a slab in our DFT code, with a search for lower electronic states, 2 runs (132 to 136 atoms): 87 to 103 s each on 16 vCPUs (AMD EPYC).", "rev-vdW-DF2 single point on a slab in our DFT code, with a search for lower electronic states, 2 runs (132 to 136 atoms): 83 to 984 s each on 16 vCPUs (AMD EPYC).", "rev-vdW-DF2 force constants of an adsorbate by finite differences in our DFT code (136 atoms): 2,154 s on 16 vCPUs (AMD EPYC)."]}